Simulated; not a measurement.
{"formula": "Na2Ca3B5O8(SO4)2(OH)2Cl", "space_group": "C2/c", "property": "point defect", "of": {"defect": "Se on Cl's site"}, "method": {"name": "r²SCAN supercell at one k-point, searched from several starting structures in PBEsol, corrected for its size, and set against HSE06's band edges", "program": "VASP 6.6.1, with our DFT code for the band edges and the permittivity, and pydefect 0.10.1 for the correction", "known_error": "Twenty-four acceptors' levels were 0.26 eV from measured ones on average, and mostly too deep; formation energies were 0.5 eV off for Schottky and Frenkel pairs, nearly all in halides, and a like calculation of neutral oxygen vacancies was 0.8 eV off."}, "notes": ["Charges from +3 to −1 were calculated, in a supercell of 198 atoms whose images lie 10.1 Å apart. There, at one mean-value k-point, away from Γ, VASP relaxed 16 defect structures with PBEsol, and then, with r²SCAN, the best at each charge that the defect held. A relaxation stops, often at its first step in the second functional, once it is predicted to gain under 4 meV more in the first or 8 meV in the second, and that gain is counted. One that runs out of steps may have up to 50 meV left. The size correction (after Kumagai and Oba) uses a static permittivity of 6.8 to 7.9 by axis.", "The remaining notes are on the crystal's structure and ground state.", "The gap in r²SCAN is typically 20 to 30% too narrow, by our tests."], "caution": "Some of these results are doubtful; see the notes after them.", "values": {"host_band_gap_eV": 7.51, "stable_charges": null, "transition_levels": [{"charges": "+3/+2", "above_valence_band_eV": 1.14, "below_conduction_band_eV": 6.37}, {"charges": "+2/+1", "above_valence_band_eV": null, "below_conduction_band_eV": null}, {"charges": "+1/0", "above_valence_band_eV": null, "below_conduction_band_eV": null}, {"charges": "0/-1", "above_valence_band_eV": 3.23, "below_conduction_band_eV": 4.28}], "formation_energy_with_fermi_level_at_valence_band_top_eV": {"+3": -2.95, "+2": -1.81, "+1": null, "0": 1.77, "-1": 5.0}, "formation_energy_with_fermi_level_in_mid_gap_eV": 1.25, "growth_for_these_energies": {"favours_the_defect": "most", "chemical_potentials_from_elements_at_0_K_eV": {"Se": 0.0, "Cl": -1.71}, "in_equilibrium_with": ["H₂ gas at 1000 K and 1 bar", "elemental Se", "solid NaCl from the Materials Project", "solid CaSO₄ from the Materials Project", "solid CaB₃O₅(OH) from the Materials Project", "solid Na₂Ca(SO₄)₂ from the Materials Project"]}, "unpaired_electrons": {"+3": 0, "+2": 1, "+1": 0, "0": 1, "-1": 0}, "capture_of_a_carrier": {"charge_before": 0, "captures": "electron", "zero_phonon_line_eV": 4.28, "relaxation_energy_eV": 1.2, "mean_phonon_energy_meV": 95, "huang_rhys_factor": 12.6, "classical_barrier_to_nonradiative_capture_eV": 1.97, "emission_peak_if_radiative_eV": 3.07, "emission_width_at_300_K_eV": 0.82}}, "structure": {"cell": {"a": 10.088, "b": 7.825, "c": 18.704, "beta": 92.82}, "sites": [["Na", "8f", 0.157, 0.2775, 0.0764], ["Ca", "4e", 0, 0.3928, 0.25], ["Ca", "8f", 0.0879, 0.2595, 0.5975], ["H", "8f", 0.1523, 0.0551, 0.423], ["B", "4e", 0, 0.8067, 0.25], ["B", "8f", 0.1658, 0.0137, 0.8175], ["B", "8f", 0.2397, 0.2694, 0.7496], ["S", "8f", 0.1376, 0.477, 0.4223], ["Cl", "4a", 0, 0, 0], ["O", "8f", 0.0128, 0.4548, 0.3759], ["O", "8f", 0.0397, 0.1017, 0.8151], ["O", "8f", 0.1105, 0.3114, 0.7297], ["O", "8f", 0.1352, 0.345, 0.9499], ["O", "8f", 0.1383, 0.3542, 0.4809], ["O", "8f", 0.154, 0.1425, 0.2725], ["O", "8f", 0.22, 0.0338, 0.3891], ["O", "8f", 0.2291, 0.3709, 0.2096], ["O", "8f", 0.2471, 0.0446, 0.6223]], "relaxed_in": "r²SCAN", "starting_structure": "a calculated one from the Materials Project"}, "ground_state": {"method": "r²SCAN", "program": "our DFT code", "energy_above_hull_meV_per_atom": 0, "magnetic_order": "none"}, "notes_on_the_results": {"notes": ["Aligned by the mean electrostatic potential, HSE06's valence-band top lies 0.85 eV below r²SCAN's, and its conduction-band bottom 0.30 eV above r²SCAN's, whose gap is 6.36 eV with the supercell's settings. Unless it is said below, a deep level stays put while those edges move, so its depth changes by that edge's shift.", "At a charge of −1, it has 2 H at 2.13 Å, 2 Ca at 2.79 Å and 2 Na at 2.92 Å, where Cl had 2 H at 2.20 Å, 2 Ca at 2.84 Å and 2 Na at 3.01 Å. At a charge of 0, with one unpaired electron and 82% of the atoms' spin on one Se, it has 2 H at 2.28 Å, 2 Ca at 2.92 Å and 2 Na at 3.08 Å, where Cl had 2 H at 2.20 Å, 2 Ca at 2.84 Å and 2 Na at 3.01 Å. At a charge of +2, with one unpaired electron and 67% of the atoms' spin on one Se, it has 1 O at 1.85 Å, 1 H at 2.27 Å and 1 Na at 2.89 Å, where Cl had 2 H at 2.20 Å, 2 Ca at 2.84 Å and 2 Na at 3.01 Å (of which 1 Na is now 3.90 Å away, 2 Ca are now 3.23 to 3.26 Å away and 1 H is now 3.34 Å away), and lies 1.0 Å off the site, and one H atom has moved 1.5 Å off its site. At a charge of +3, it has 2 O at 1.83 Å, 1 H at 2.34 Å and 1 Na at 2.88 Å, where Cl had 2 H at 2.20 Å, 2 Ca at 2.84 Å and 2 Na at 3.01 Å (of which 1 Na is now 4.29 Å away, 2 Ca are now 3.24 to 3.66 Å away and 1 H is now 3.68 Å away), and lies 1.4 Å off the site, and one H atom has moved 1.4 Å off its site.", "At a charge of +1 it or the atoms near it can rearrange, but the best such structure that was found misses being stable by 0.15 eV where it comes nearest: it has 1 O at 1.97 Å, 1 H at 2.05 Å, 1 Na at 2.71 Å and 1 Ca at 2.94 Å, where Cl had 2 H at 2.20 Å, 2 Ca at 2.84 Å and 2 Na at 3.01 Å (of which 1 Na is now 3.95 Å away, 1 Ca is now 3.49 Å away and 1 H is now 3.16 Å away), and lies 1.1 Å off the site.", "At a charge of 0 the defect can capture an electron from the conduction-band bottom, which frees 4.28 eV. The atoms then move, by 2.8 amu^½ Å in mass-weighted distance, and give 1.20 eV to phonons, so the emission peaks at 3.07 eV. Of that relaxation, 0.34 eV is the correction for the cell's size, mostly for the ions' polarisation beyond it. The motion and its forces are only those within the cell. By the forces that set off that motion, the phonons' mean energy is 95 meV, and so the Huang–Rhys factor is 13. That makes the band 0.80 eV wide at half its height in the cold, and 0.82 eV at 300 K. The two states' parabolas cross 2.0 eV up, which is the classical barrier to capture without light. Any error in HSE06's gap passes into these energies. Stiff modes rule the phonons' mean energy, so the Huang–Rhys factor is a lower bound. The electron is taken from its band's edge, though by this method it first traps itself in this crystal, by 1.09 eV, which would lower the zero-phonon line by as much. In our tests in GaN, this method's emission peaks were 0.15 to 0.9 eV too low.", "The closed shell at a charge of +1 came out unstable beside a stable open one, from whose structure it wasn't started. So a lower form or spin of it may have been missed, and its energy and levels aren't settled.", "These numbers aren't settled, and are only for information. The charges that came out stable are +3, +2, 0 and −1. With the Fermi level at the valence-band top, the formation energy came out at 0.13 eV at a charge of +1. Counted from the valence-band top, the runs put the level (+2/0) at 1.79 eV.", "Cl₂, H₂ and O₂ are taken as no richer than at 1000 K and 1 bar, and all else is at 0 K. With the Fermi level less than 0.98 eV above the valence-band top, or less than 2.50 eV below the conduction-band bottom, its energy is below zero, so it would form until it had pushed the Fermi level back.", "The size correction reaches 1.6 eV, so the energy at a charge of +3 is less sure. By this method, the last hole at a charge of +3 is bound hardly more deeply, if at all, than one that traps itself in the perfect crystal, which gains 1.17 eV with its self-interaction avoided. So it may belong or pass to the host, and that charge may not be stable. Only the nearest neighbours are listed, so longer bonds may be left out. HSE06 often makes so wide a gap too narrow, by a few tenths of an eV or, in the widest, by over 2 eV, so levels may lie further from one edge or both than is given, and one just inside the true gap may be missed. The edges' error also passes into the formation energies of charged states, and of those with a shallow or localised carrier."]}, "run_times": {"this_property": ["Our DFT code, r²SCAN single point (66 atoms, 16 k-points): 10 s on 16 vCPUs (AMD EPYC).", "Our DFT code, HSE06 single point with band energies (66 atoms, 9 k-points, bands at 1 k-point): 3.3 min on 16 vCPUs (AMD EPYC).", "Our DFT code, r²SCAN single point with band energies (66 atoms, 30 k-points, bands at 4 k-points): 13 s on 16 vCPUs (AMD EPYC).", "Our DFT code, r²SCAN DFPT Γ-point phonons, permittivity and Born charges with their ground state (66 atoms, 16 k-points, further k-points of its own for the field's response): 4.1 min on 16 vCPUs (AMD EPYC).", "pydefect, finite-size charge corrections, 22 runs: 2 to 5 s each on 4 vCPUs (AMD EPYC), summing to 77 s.", "Its runs, timed or not, include those on the perfect crystal, and any on an element, but not those behind its hull of competing phases."]}}